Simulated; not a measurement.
{"formula": "CsDySiS4", "space_group": "P2_12_12_1", "property": "dielectric response", "method": {"name": "r²SCAN perturbation theory for the field, and r²SCAN+rVV10 finite displacements for the vibrations, at 0 K", "program": "our DFT code", "known_error": "In our tests against measurements, in r²SCAN, electronic permittivities of main-group and closed-shell compounds were typically 4% too high (65 crystals), and static ones under 20 were 4% off (85, mostly measured at room temperature), but no tested crystal had 4f in the core without being an oxide."}, "notes": ["The indices and the reflectance, at normal incidence, hold well below the gap and above the vibrations, and the polarisability is by Clausius and Mossotti's relation. A single permittivity is a mean over directions, and the single index and the reflectance follow from the mean electronic permittivity. The principal indices are listed lowest first, and the birefringence is their spread.", "Tensors have x along a and y in the plane of a and b, and a Born tensor is that of the atom at its site's listed position, with a row for each direction of the field. An element's sites are numbered in the structure's order.", "The listed frequencies are harmonic, at Γ and transverse, with each degenerate set given once. Stability away from Γ wasn't calculated.", "The static permittivity is for a cell that keeps its shape, so it leaves out any part from a piezoelectric strain.", "The remaining notes are on the crystal's structure and ground state.", "Dy is calculated as trivalent, with its 4f electrons held in the core, so their moment and levels are left out. Its PAW file is pslibrary's, regenerated with an added f projector that was set by agreement with VASP.", "The gap in r²SCAN+rVV10 is usually too narrow, but the 4f levels that are left out, above all Pr's and Tb's, can really lie inside a wide gap, and make the real one narrower still."], "caution": "Some of these results are doubtful; see the notes after them.", "values": {"static_permittivity": 8.91, "electronic_permittivity": 4.33, "ionic_permittivity": 4.58, "refractive_index": 2.08, "principal_refractive_indices": [1.953, 2.121, 2.161], "birefringence": 0.208, "reflectance_below_the_gap": 0.123, "electronic_polarisability_Å3_per_formula_unit": 23.1, "static_permittivity_tensor": [[11.1, 0, 0], [0, 9.35, 0], [0, 0, 6.31]], "electronic_permittivity_tensor": [[4.67, 0, 0], [0, 4.5, 0], [0, 0, 3.81]], "born_charges_e": [{"site": "Cs", "mean": 1.44, "tensor": [[1.16, -0.01, -0.02], [-0.01, 1.27, 0.04], [-0.02, 0.05, 1.9]]}, {"site": "Dy", "mean": 3.34, "tensor": [[4.25, -0.03, 0.17], [-0.08, 3.59, -0.04], [-0.09, 0.16, 2.2]]}, {"site": "Si", "mean": 2.36, "tensor": [[3.02, -0.1, 0.04], [-0.05, 2.49, -0.41], [-0.33, -0.06, 1.58]]}, {"site": "S1", "mean": -1.76, "tensor": [[-2.34, 0.07, 0.17], [0.1, -1.16, 0.02], [0.29, 0.07, -1.78]]}, {"site": "S2", "mean": -1.76, "tensor": [[-1.91, -0.05, 0.02], [-0.04, -2.09, -0.2], [-0.02, -0.06, -1.27]]}, {"site": "S3", "mean": -1.83, "tensor": [[-1.96, 0.11, -0.2], [0.11, -2.34, 0.26], [-0.12, 0.17, -1.19]]}, {"site": "S4", "mean": -1.8, "tensor": [[-2.23, -0.37, -0.22], [-0.37, -1.76, 0.39], [-0.13, 0.2, -1.42]]}], "infrared_active_frequencies_cm-1": [20, 37, 40, 41, 43, 50, 54, 55, 70, 81, 85, 86, 87, 87, 89, 103, 128, 128, 136, 147, 149, 151, 152, 153, 155, 158, 159, 168, 173, 178, 189, 194, 195, 208, 226, 226, 229, 241, 242, 253, 264, 268, 277, 280, 280, 295, 299, 301, 408, 410, 410, 501, 504, 505, 539, 545, 548, 565, 568, 572], "permittivity_that_each_adds": [0.0, 0.63, 0.0, 0.0, 0.0, 0.01, 0.06, 0.0, 0.0, 0.0, 0.01, 0.37, 0.06, 0.05, 0.0, 0.87, 0.01, 0.0, 0.1, 0.0, 0.11, 0.71, 0.14, 0.02, 0.07, 0.08, 0.02, 0.06, 0.18, 0.07, 0.06, 0.0, 0.0, 0.03, 0.0, 0.01, 0.08, 0.0, 0.0, 0.05, 0.05, 0.02, 0.04, 0.0, 0.15, 0.0, 0.03, 0.03, 0.0, 0.0, 0.0, 0.15, 0.01, 0.0, 0.01, 0.03, 0.11, 0.03, 0.0, 0.04], "other_optical_frequencies_cm-1": [25, 31, 58, 66, 82, 89, 104, 137, 146, 158, 178, 188, 207, 229, 253, 277, 293, 407, 501, 538, 564], "highest_polar_longitudinal_frequency_cm-1": 588}, "structure": {"cell": {"a": 6.3, "b": 6.656, "c": 17.561}, "sites": [["Cs", "4a", -0.0009, 0.0102, 0.0313], ["Dy", "4a", 0.2074, 0.5178, 0.7281], ["Si", "4a", 0.21, 0.0201, 0.3332], ["S", "4a", 0.0556, 0.5155, 0.0949], ["S", "4a", 0.0657, 0.7471, 0.8539], ["S", "4a", 0.1036, 0.2458, 0.8449], ["S", "4a", 0.109, 0.0742, 0.22]], "relaxed_in": "r²SCAN+rVV10", "starting_structure": "a measured one from the Crystallography Open Database"}, "ground_state": {"method": "r²SCAN+rVV10", "program": "our DFT code", "energy_above_hull_meV_per_atom": 0, "magnetic_order_without_4f_moments": "none"}, "notes_on_the_results": {"notes": ["Of the 4.58 that the ions add to the mean permittivity, 0.87 comes from the vibration at 103 cm⁻¹ (kinetic energy 68% S and 23% Dy), 0.71 from that at 151 cm⁻¹ (58% S and 33% Dy) and 0.63 from that at 37 cm⁻¹ (69% Cs, 18% Dy and 11% S). The polar vibrations' mean frequency, weighted by what each adds and taken over inverse squares, is 81 cm⁻¹.", "The lowest optical vibration's kinetic energy is 52% Dy and 38% S, and the highest one's 63% Si and 36% S.", "The lowest vibration at Γ, at 20 cm⁻¹, is too near zero to tell whether the crystal would distort.", "The remaining notes are on the crystal's structure and ground state.", "An estimate puts this formula's other structure higher. It rests on a stored DFT result in our DFT code's r²SCAN, shifted by a fit to the scale of our DFT code's r²SCAN+rVV10. Only the shift depends on a structure that a learned potential relaxed."]}, "run_times": {"this_property": ["Our DFT code, r²SCAN+rVV10 finite-difference Γ-point phonons with their ground state (28 atoms, 12 k-points): 43 min on 16 vCPUs (AMD EPYC).", "Our DFT code, r²SCAN DFPT permittivity and Born charges with their ground state (28 atoms, 12 k-points, 72-point k-mesh for the field's response in a reduced basis): 4.4 min on 16 vCPUs (AMD EPYC).", "Together these used 13 vCPU-hours."]}}